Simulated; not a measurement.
{"formula": "Nb2Co4P3", "space_group": "P-62m", "property": "electric field gradients and quadrupole couplings", "method": {"name": "r²SCAN", "program": "dft", "known_error": "In our tests on 74 crystals, none a known magnet or with a U, 83 quadrupole couplings lay typically 10% from the measured ones, but small ones can be far off, and in four salts with nearly degenerate d orbitals Fe's Mössbauer splittings were mostly 1.6 to 3 times too large."}, "notes": ["The gradients are for atoms at rest. Vzz is the tensor's principal value of largest size. A coupling is the size of eQVzz/h, for the isotope's tabulated quadrupole moment Q (Stone, IAEA, INDC(NDS)-0833, 2021). A site's number counts its element's sites in the structure's order.", "The gradients are those of the magnetic state, whose order, uneven filling of the orbitals or slight distortion can give a site a gradient or an asymmetry that the structure's symmetry forbids. Where it makes a site's atoms differ, the largest is given. An NQR line leaves out the hyperfine field of that order, which would split it.", "The remaining notes are on the crystal's structure and ground state.", "r²SCAN puts the magnetic metals Cr, Fe and Co too low in energy beside many of their compounds, so one that has been made can seem unstable, most of all where that element is among its competing phases.", "r²SCAN can give a metal moments that are too large, or that the real one lacks, and can choose the wrong order."], "caution": "Some of these results are doubtful; see the notes after them.", "structure": {"cell": {"a": 11.842, "c": 3.575}, "sites": [["Nb", "2c", "1/3", "2/3", 0], ["Nb", "3f", 0.4439, 0, 0], ["Nb", "3g", 0.8242, 0, 0.5], ["Co", "1a", 0, 0, 0], ["Co", "3g", 0.275, 0, 0.5], ["Co", "6j", 0.1795, 0.3698, 0], ["Co", "6k", 0.1278, 0.6434, 0.5], ["P", "3f", 0.1751, 0, 0], ["P", "3f", 0.6494, 0, 0], ["P", "6k", 0.1727, 0.4825, 0.5]], "relaxed_in": "r²SCAN", "starting_structure": "a calculated one from the Materials Project"}, "values": {"sites": {"Nb1": {"Vzz_1e21_V_per_m2": 1.02, "asymmetry": 0.0, "Vzz_axis": "along c", "isotope": "93Nb", "quadrupole_coupling_size_MHz": 7.86, "highest_NQR_line_MHz": 1.31}, "Nb2": {"Vzz_1e21_V_per_m2": -8.19, "asymmetry": 0.16, "Vzz_axis": "at right angles to c (towards a neighbouring P)", "isotope": "93Nb", "quadrupole_coupling_size_MHz": 63.4, "highest_NQR_line_MHz": 10.5}, "Nb3": {"Vzz_1e21_V_per_m2": -3.74, "asymmetry": 0.19, "Vzz_axis": "at right angles to c (towards a neighbouring Co)", "isotope": "93Nb", "quadrupole_coupling_size_MHz": 29.0, "highest_NQR_line_MHz": 4.81}, "Co1": {"Vzz_1e21_V_per_m2": -1.34, "asymmetry": 0.0, "isotope": "59Co", "quadrupole_coupling_size_MHz": 13.6, "highest_NQR_line_MHz": 2.91}, "Co2": {"Vzz_1e21_V_per_m2": 1.3, "asymmetry": 0.47, "isotope": "59Co", "quadrupole_coupling_size_MHz": 13.2, "highest_NQR_line_MHz": 2.76}, "Co3": {"Vzz_1e21_V_per_m2": 1.57, "asymmetry": 0.94, "isotope": "59Co", "quadrupole_coupling_size_MHz": 15.9, "highest_NQR_line_MHz": 3.09}, "Co4": {"Vzz_1e21_V_per_m2": 3.24, "asymmetry": 0.12, "isotope": "59Co", "quadrupole_coupling_size_MHz": 32.9, "highest_NQR_line_MHz": 7.05}, "P1": {"Vzz_1e21_V_per_m2": 2.63, "asymmetry": 0.84}, "P2": {"Vzz_1e21_V_per_m2": 3.15, "asymmetry": 0.17}, "P3": {"Vzz_1e21_V_per_m2": -1.9, "asymmetry": 0.66}}}, "ground_state": {"method": "r²SCAN", "program": "dft", "energy_above_hull_meV_per_atom": 4, "magnetic_order": "ferromagnetic"}, "notes_on_the_results": {"notes": ["By Löwdin's projections, Nb1's d orbitals hold 4.41 electrons, and dxy + dx²−y² − (dxz + dyz)/2 − dz² is +0.06, with z along the axis of Vzz; Nb2's d orbitals hold 4.53 electrons, and dxy + dx²−y² − (dxz + dyz)/2 − dz² is −0.13, with z along the axis of Vzz; Nb3's d orbitals hold 4.38 electrons, and dxy + dx²−y² − (dxz + dyz)/2 − dz² is −0.12, with z along the axis of Vzz. These counts move charge from anions to cations, so they compare only between sites with like neighbours, and to about 0.03 electron. A positive imbalance makes Vzz more positive, but uneven p orbitals, which aren't counted, often outweigh it.", "At Co1, Co2, Co3, Co4, P1, P2 and P3, a coarser mesh of k-points may change the gradient by up to a quarter, or by 0.04 × 10²¹ V/m² where it is small.", "Where the asymmetry is near 1, Vzz's sign and axis say little."]}, "run_times": {"this_property": ["r²SCAN single point with electric field gradients, 2 runs (36 atoms, spin-polarised): 3.2 min (192 k-points) and 5.9 min (350 k-points) on 16 vCPUs (AMD EPYC).", "r²SCAN single point (36 atoms, 504 k-points, spin-polarised): 7.4 min on 16 vCPUs (AMD EPYC).", "Together these used 4.4 vCPU-hours."]}}